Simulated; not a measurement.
{"formula": "Co2VGa", "space_group": "Fm-3m", "property": "relaxed structure and ground state", "method": {"name": "r²SCAN", "program": "VASP 6.6.1", "in_general": "The crystal is relaxed with density functional theory in VASP, a plane-wave PAW code, using r²SCAN, a meta-GGA functional, with spin. DFT starts from a learned potential's guess (PET-MAD or PET-OMat) where that lies near the starting structure, and from the starting structure too where the guess goes far. A few collinear magnetic orders are tried wherever a moment survives, and the relaxation keeps the starting symmetry unless such an order lowers it. All this is at 0 K, for perfectly ordered crystals, without zero-point energy, spin–orbit coupling, a Hubbard U or long-range dispersion forces. VASP gives the energies, forces and stresses, and our own optimiser moves the atoms and the cell, with the stress corrected for the finite cutoff.", "caveats": ["r²SCAN puts the magnetic metals Cr, Fe and Co too low in energy beside many of their compounds, so one that has been made can seem unstable, most of all where that element is among its competing phases. In our tests, the formation energies of CoSb, Co₂P, Zr₂Co, HfCo₂, FeGe, FeSi and Cr₃Si lay about 0.1 to 0.2 eV per atom above measured ones, but those of Pt's alloys with Cr or Fe (CrPt₃, FePt, FePt₃ and Fe₃Pt) lay about as far below."]}, "notes": ["r²SCAN puts the magnetic metals Cr, Fe and Co too low in energy beside many of their compounds, so one that has been made can seem unstable, most of all where that element is among its competing phases. In our tests, the formation energies of CoSb, Co₂P, Zr₂Co, HfCo₂, FeGe, FeSi and Cr₃Si lay about 0.1 to 0.2 eV per atom above measured ones, but those of Pt's alloys with Cr or Fe (CrPt₃, FePt, FePt₃ and Fe₃Pt) lay about as far below."], "structure": {"cell": {"a": 5.716}, "sites": [["Co", "8c", 0.25, 0.25, 0.25], ["V", "4a", 0, 0, 0], ["Ga", "4b", 0.5, 0.5, 0.5]], "relaxed_in": "r²SCAN", "starting_structure": "a measured one from the Crystallography Open Database", "before_relaxation": {"space_group": "Fm-3m", "cell": {"a": 5.782}, "sites": [["Co", "8c", 0.25, 0.25, 0.25], ["V", "4a", 0, 0, 0], ["Ga", "4b", 0.5, 0.5, 0.5]]}}, "values": {"volume_Å3_per_atom": 11.68, "density_g_per_cm3": 8.48, "formation_energy_eV_per_atom": -0.32, "cohesive_energy_eV_per_atom": 4.54, "band_gap_eV": 0.0, "magnetic_order": "ferromagnetic", "net_spin_moment_μB_per_formula_unit": 2.0, "largest_atomic_spin_moment_μB": 1.12}, "measured": ["Measured at an unlisted temperature: a = 5.782 Å (Dopovidi Akademii Nauk Ukrains'koi RSR, page 1329, 1962; COD 1524871). The relaxed volume is 3.4% smaller."], "notes_on_the_results": {"notes": ["Relaxed Co₂VGa: space group Fm-3m, 4 atoms in the primitive cell, 11.68 Å³ per atom, 8.48 g/cm³", "Neighbours: Co has 4 V at 2.48 Å, 4 Ga at 2.48 Å and 6 Co at 2.86 Å. V has 8 Co at 2.48 Å and 6 Ga at 2.86 Å. Ga has 8 Co at 2.48 Å and 6 V at 2.86 Å.", "Formation energy: −0.320 eV per atom, from ferromagnetic fcc Co (space group Fm-3m, lower in r²SCAN than its usual form), bcc V (space group Im-3m) and α-Ga (space group Cmce).", "Cohesive energy: 4.54 eV per atom, from free atoms. The elements' own are Co 4.70, V 4.65, Ga 2.84. These all leave out spin–orbit coupling, which usually lowers a free atom's energy more than a bound one's, and so would probably lower the crystal's cohesive energy by up to about 0.08 eV per atom.", "Magnetism: ferromagnetic, with a net moment of 2.00 μB per formula unit (μ₀M = 0.499 T). The moments within atomic spheres, whose radii are about 0.4 of each atom's shortest bond and so grow with it, are Co 1.12 μB.", "This is the lowest state found from eight collinear starts. On the structure relaxed from parallel spins, rougher runs with fewer k-points give the states these energies in meV per Co, by the share of Co–Co pairs that are opposed: parallel, 0; 1/6 at 2.86 Å, +42; 1/3 at 2.86 Å, +106; half at 2.86 Å, +111; all at 2.86 Å, +294. With each relaxed and with the full k-points, the best other state of short period lies 101 meV per Co higher. An order that turns over less often, as with two layers up and two down, or unevenly, as with one spin in four, lies closer to parallel spins, at +37 meV per Co with the full k-points, but isn't counted as the best other state. The list leaves out further states, from +129 up.", "Band gap (r²SCAN): none, so it is a metal. Its electrons could fill whole bands, but these overlap the next by at least 0.83 eV. The density of states at the Fermi level, averaged over about 0.1 eV, is 0.28 per eV per atom. Its spin polarisation is 100%, in favour of the majority spin. It is a half-metal: the minority spin has a gap of 0.42 eV, with the Fermi level 0.17 eV above the gap's lower edge."]}, "run_times": {"this_calculation": ["VASP, r²SCAN single point, 9 runs (light settings): from 38 s (4 atoms, 5×5×5 k-mesh, spin-polarised) to 3.1 h (16 atoms, 128 k-points, spin-polarised) on 4 vCPUs, summing to 3.7 h.", "VASP, r²SCAN single point, 3 runs (spin-polarised): from 56 min (8 atoms, 490 k-points) to 1.9 h (16 atoms, 256 k-points) on 16 vCPUs (AMD EPYC), summing to 4.0 h.", "The learned potential PET-OMat, finite-difference Hessian to precondition DFT's relaxation, 6 runs: from 6 s (8 atoms) to 15 s (4 atoms) on 4 vCPUs (AMD EPYC), summing to 53 s.", "VASP, r²SCAN relaxation (4 atoms, 432 k-points, spin-polarised, 2 steps): 2.8 min on 4 vCPUs (AMD EPYC).", "VASP, r²SCAN relaxation, 5 runs (spin-polarised): from 6.7 min (4 atoms, 13×13×13 k-mesh, 2 steps) to 94 min (16 atoms, 128 k-points, 4 steps) on 16 vCPUs, summing to 4.2 h.", "VASP, r²SCAN single point with band energies (4 atoms, 13×13×13 k-mesh, bands at 108 k-points, spin-polarised): 3.3 min on 16 vCPUs (AMD EPYC).", "Together these used 147 vCPU-hours."]}}